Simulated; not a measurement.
{"formula": "KCrS3", "space_group": "Immm", "property": "band gap", "method": {"name": "HSE06, without phonons or spin–orbit coupling, but for the values that name the coupling", "program": "dft", "known_error": "In our tests on eight compounds of Cr, Fe, Co or Ni without moments, HSE06's gap was always wider than the measured one, by 0.5 to 2.3 eV, about as much as it lay above plain r²SCAN's."}, "notes": ["HSE06's band edges were sought on its k-mesh, at points where the ground state's bands lie at or near their edges, and where its own levels pointed to a narrower gap. So a place that symmetry doesn't fix is usually taken from those bands, and is only rough.", "Coordinates of k are in the reciprocal axes of the conventional cell."], "values": {"band_gap_eV": 1.87, "gap_type": "indirect", "valence_top_at": "Γ", "conduction_bottom_at": "near k = (0.69, 0, 0)", "least_direct_gap_eV": 2.1, "least_direct_gap_at": "near k = (0, 0, 0.41)", "band_gap_with_spin_orbit_eV": 1.87}, "structure": {"cell": {"a": 6.81, "b": 8.182, "c": 8.849}, "sites": [["K", "4g", 0, 0.2616, 0], ["Cr", "4i", 0, 0, 0.3523], ["S", "4h", 0, 0.2096, 0.5], ["S", "8m", 0.2507, 0, 0.2264]], "relaxed_in": "r²SCAN+rVV10", "starting_structure": "a calculated one from the Open Quantum Materials Database"}, "ground_state": {"method": "r²SCAN+rVV10", "program": "dft", "energy_above_hull_meV_per_atom": 196, "band_gap_eV": 1.09, "magnetic_order": "none"}, "notes_on_the_results": {"notes": ["Spin–orbit coupling doesn't change the gap in r²SCAN on this structure, and so is taken not to change HSE06's.", "The remaining notes are on the crystal's structure and ground state.", "The crystal's relaxation began in space group C2/m with 10 atoms in the primitive cell, and ended within 0.03 Å of the higher symmetry of space group Immm."]}, "run_times": {"this_property": ["HSE06 single point with band energies (10 atoms, 60 k-points, bands at 11 k-points): 28 s on 16 vCPUs (Intel Xeon).", "r²SCAN single point, 2 runs (10 atoms): 5 s (45 k-points) and 13 s (180 k-points) on 4 vCPUs (Intel Xeon).", "r²SCAN single point with band energies, 2 runs (10 atoms, 45 k-points): 9 s (bands at 40 k-points) and 14 s (bands at 70 k-points) on 4 vCPUs (Intel Xeon).", "r²SCAN+SOC single point with band energies (10 atoms, 45 k-points, with a search for the band edges over many further k-points): 10 s on 16 vCPUs (Intel Xeon).", "Together these used 13 vCPU-minutes.", "Of these, the runs added for a study of the band edges with spin–orbit coupling (methods run: r²SCAN, r²SCAN+SOC) used 5.4 vCPU-minutes.", "A calculation may also rest on runs that weren't added for it."]}}